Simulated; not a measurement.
{"formula": "Na2Al2SnS6", "space_group": "C2/m", "property": "relaxed structure and formation energy", "method": {"name": "r²SCAN", "program": "dft", "known_error": "On compounds other than oxides and halides in our tests, it missed measured formation enthalpies by 0.06 eV per atom and volumes by 1.6% on average. Its competing phases and elements may have used any of our builds. Put on one zero, their energies agreed within 0.13 meV per atom in nine of ten, but about one magnetic run in fifty ended in another state."}, "notes": ["A learned potential took the relaxation's first steps, and DFT finished it. No distortion of lower symmetry was looked for, except any that an order of spins or orbitals brings, so the crystal may be unstable against one.", "The values with spin–orbit coupling rest on a further run, with no atom moved. All the others leave it out.", "The hull is built from a list of measured and predicted phases of these elements, in the same method. Most of those were relaxed by a learned potential and then loosely by DFT, which in a few left the potential's cell as it was.", "A label such as S1 counts that element's sites, in the structure's order.", "The formation energy is relative to bcc Na, fcc Al, grey Sn and orthorhombic S₈.", "Our list of phases has no other structure of this formula, so none was compared.", "The gap in r²SCAN is typically 20 to 30% too narrow, by our tests."], "structure": {"cell": {"a": 6.175, "b": 10.771, "c": 7.042, "beta": 106.55}, "sites": [["Na", "4g", 0, 0.1632, 0], ["Al", "4h", 0, 0.331, 0.5], ["Sn", "2c", 0, 0, 0.5], ["S", "4i", 0.2799, 0, 0.2982], ["S", "8j", 0.2381, 0.174, 0.7036]], "relaxed_in": "r²SCAN", "before_relaxation": {"source": "a calculated one from the Alexandria database", "space_group": "C2/m", "cell": {"a": 6.203, "b": 10.835, "c": 7.132, "beta": 106.42}, "sites": [["Na", "4g", 0, 0.1628, 0], ["Al", "4h", 0, 0.3307, 0.5], ["Sn", "2c", 0, 0, 0.5], ["S", "4i", 0.2816, 0, 0.2998], ["S", "8j", 0.238, 0.1748, 0.7026]]}}, "values": {"formation_energy_eV_per_atom": -1.149, "energy_above_hull_meV_per_atom": 18, "cohesive_energy_eV_per_atom": 3.91, "band_gap_eV": 2.13, "gap_is_direct": false, "least_direct_gap_eV": 2.31, "density_g_per_cm3": 3.04, "volume_Å3_per_atom": 20.41, "magnetic_order": "none", "formation_energy_with_spin_orbit_eV_per_atom": -1.147, "band_gap_with_spin_orbit_eV": 2.13, "least_direct_gap_with_spin_orbit_eV": 2.31, "dimensions_of_bonding": 3, "is_polar": false, "nearest_neighbours_Å": {"Al–S": 2.42, "Sn–S": 2.53, "Na–S": 2.85}, "neighbours": {"Na": "6 S (2 at 2.85, 2 at 2.88 and 2 at 2.90 Å) [NaS₆ octahedron, angles 75 to 105°]", "Al": "6 S (2 at 2.42, 2 at 2.45 and 2 at 2.47 Å) [AlS₆ octahedron, angles 85 to 92°]", "Sn": "6 S (2 at 2.53 and 4 at 2.56 Å) [SnS₆ octahedron, angles 86 to 94°]", "S1": "2 Al at 2.47 Å, 1 Sn at 2.53 Å and 2 Na at 2.90 Å", "S2": "2 Al at 2.42 and 2.45 Å, 1 Sn at 2.56 Å and 2 Na at 2.85 and 2.88 Å"}, "shortest_distances_of_other_pairs_Å": {"Na–Na": 3.52, "Al–Al": 3.55, "Al–Sn": 3.57, "Na–Sn": 3.94, "Na–Al": 3.96}, "lowest_mixture_of_other_formulas": [{"formula": "NaAlS2", "space_group": "I-42d", "share_of_atoms": 0.727, "formation_energy_eV_per_atom": -1.421, "structure_is_from": "OQMD"}, {"formula": "SnS2", "space_group": "P-3m1", "share_of_atoms": 0.273, "formation_energy_eV_per_atom": -0.492, "structure_is_from": "the Materials Project"}], "energy_above_that_mixture_meV_per_atom": 18}, "notes_on_the_results": {"notes": ["Through its 6 S, Na shares edges with 3 Na, 4 Al and 2 Sn, and corners with 4 Al and 2 Sn. Through its 6 S, Al shares edges with 4 Na, 3 Al and 3 Sn, and corners with 4 Na. Through its 6 S, Sn shares edges with 4 Na and 6 Al, and corners with 4 Na.", "No moments survive from a start with parallel spins.", "The band gap is indirect, from a point near k = (0.13, 0.41, −0.32) to the zone-boundary point k = (0, 1, 0). The least direct gap lies at the zone-boundary point k = (0, 1, 0). Here k is in the reciprocal axes of the conventional cell."]}, "run_times": {"relaxation_and_ground_state": ["The learned potential PET-MAD, first guess at the structure, which DFT may not use (11 atoms): 13 s on 4 vCPUs (AMD EPYC).", "r²SCAN single point, 3 runs (11 atoms): from 4 s (30 k-points) to 13 s (180 k-points) on 4 vCPUs, summing to 27 s.", "r²SCAN relaxation (11 atoms, 45 k-points, 5 steps): 10 s on 4 vCPUs (AMD EPYC).", "r²SCAN single point with band energies (11 atoms, 45 k-points, bands at 98 k-points): 13 s on 16 vCPUs (Intel Xeon).", "r²SCAN single point with band energies, 2 runs (11 atoms, 45 k-points): 6 s (bands at 15 k-points) and 7 s (bands at 32 k-points) on 4 vCPUs (AMD EPYC).", "r²SCAN+SOC single point with band energies (11 atoms, 30 k-points, bands at 12 k-points): 6 s on 16 vCPUs (Intel Xeon).", "Together these used 9.3 vCPU-minutes."]}}